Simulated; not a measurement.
{"formula": "MoPt2", "space_group": "I4/mmm", "property": "plasma frequency and Fermi velocity", "method": {"name": "r²SCAN", "program": "The DFT code and BoltzTraP2 26.3.1", "known_error": "In our tests on 28 metals, its plasma frequencies missed the measured ones by 13% in the median and were mostly too high, most of all in the magnets Fe and FeSn, at 1.7 and 2.6 times the measured."}, "notes": ["BoltzTraP2 interpolated the bands from 387 irreducible k-points. The sums over the Fermi surface are at 300 K, without spin–orbit coupling. The plasma frequency is Drude's, unscreened. All electrons are taken to have one mean free path λ, which isn't calculated. Correlations that make electrons heavier are left out."], "caution": "The crystal's structure or ground state is in some doubt; see the notes after the results.", "structure": {"cell": {"a": 2.756, "c": 12.017}, "sites": [["Mo", "2a", 0, 0, 0], ["Pt", "4e", 0, 0, 0.3402]], "relaxed_in": "r²SCAN", "starting_structure": "a calculated one from the Alexandria database"}, "values": {"plasma_frequency_eV": 6.86, "rms_fermi_velocity_1e5_m_per_s": 6.47, "resistivity_times_mean_free_path_1e-16_ohm_m2": 7.36, "lowest_plasma_frequency_eV": 4.78, "highest_plasma_frequency_eV": 7.69, "resistivity_times_mean_free_path_along_best_axis_1e-16_ohm_m2": 5.93, "resistivity_times_mean_free_path_along_worst_axis_1e-16_ohm_m2": 14.2}, "ground_state": {"method": "r²SCAN", "program": "dft", "energy_above_hull_meV_per_atom": 38, "magnetic_order": "none"}, "notes_on_the_results": {"notes": ["The plasma frequency is 7.69 eV in the ab plane and 4.78 along c, with a root mean square of 6.86. On their own k-mesh, these sums have 0.65 states per eV and atom at the Fermi level.", "The resistivity times λ is 5.93 × 10⁻¹⁶ Ω m² in the ab plane and 14.2 along c, with a harmonic mean of 7.36.", "The remaining notes are on the crystal's structure and ground state.", "The crystal lies 38 meV per atom above another structure of this formula, one from the Materials Project in space group Immm."]}, "run_times": {"this_property": ["r²SCAN single point with band energies, 3 runs (3 atoms, 1,125 k-points): from 8 s (bands at 320 k-points) to 12 s (bands at 387 k-points) on 4 vCPUs (Intel Xeon), summing to 30 s.", "BoltzTraP2, band interpolation and Boltzmann transport, 2 runs (3 atoms, 7 bands): 22 s (387 irreducible k-points) and 31 s (157 irreducible k-points) on 4 vCPUs (AMD EPYC).", "Together these used 5.5 vCPU-minutes."]}}